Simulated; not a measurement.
{"formula": "Ca2Ge2Bi", "space_group": "Cmmm", "property": "orbital make-up of the electronic states", "method": {"name": "r²SCAN+rVV10, with Löwdin's projections of the states", "program": "our DFT code", "known_error": "In our tests on 61 crystals, our DFT code and VASP agreed within 0.05 eV on a centre and 1 point on a share nine times in ten, but another choice of orbitals often changes a share by 10 to 60% of itself, and typically moves a centre by 0.1 eV, or by 0.3 for an early metal's d and 0.7 for a metal's p."}, "notes": ["Our DFT code projects the states on free atoms' orbitals, made orthogonal by Löwdin's method, and our own script averages over energy, so counts and shares are approximate.", "A shell's centre is the mean energy of the middle 80% of its filled states, over all its element's atoms, and its marks are the means around their 10% and 90% points. Its count includes its share of the bonds, so a formally empty shell has one too.", "Energies are from the Fermi level, and states are counted down to −17 eV. A shell may have gaps between its marks, so its centre is a mean and needn't be a level. Weight in a distant band can pull a mark far out, and the centre too.", "Densities of states are of both spins, and are converged to about 5%, except beside narrow peaks and in dips. Those at the Fermi level are averaged over about 0.1 eV, so beside a steep edge they take in its tail.", "The rest of the states lies in shells that aren't named, such as most elements' outer s, or in no orbital, as between the atoms. Most metals' empty p shells aren't projected on, so their neighbours' counts and shares take in part of that weight.", "The empty d shell of Ca is projected on for the shares, and not for the counts.", "The d shell of Ca is wide enough to take in part of the neighbours' states, so its weight at the Fermi level can be too high.", "These states are calculated without spin–orbit coupling, which would split Bi 6p."], "values": {"filled_shells": {"Ge 4s": {"electrons_per_atom": 1.5, "centre_eV": -8.81, "lower_mark_eV": -11.6, "upper_mark_eV": -3.9}, "Ge 4p": {"electrons_per_atom": 3.3, "centre_eV": -3.07, "lower_mark_eV": null, "upper_mark_eV": -0.9}, "Bi 6s": {"electrons_per_atom": 1.9, "centre_eV": -10.96, "lower_mark_eV": -11.9, "upper_mark_eV": -5.9}, "Bi 6p": {"electrons_per_atom": 3.9, "centre_eV": -2.53, "lower_mark_eV": -5.1, "upper_mark_eV": -0.7}}, "states_at_the_fermi_level_per_eV_per_atom": 0.35, "mean_states_per_eV_per_atom_in_ranges_from_the_fermi_level": {"−1.5 to 0 eV": 0.38, "−0.3 to 0 eV": 0.33, "0 to 0.3 eV": 0.38, "0 to 1.5 eV": 0.42}, "shares_at_the_fermi_level_percent": {"Ca 3d": 31, "Bi 6p": 30, "Ge 4p": 27, "Ge 4s": 5, "Bi 6s": 1, "the rest": 5}, "states_at_the_fermi_level_per_eV_per_atom_of_its_element": {"Ca 3d": 0.27, "Ge 4s": 0.046, "Ge 4p": 0.23, "Bi 6s": 0.024, "Bi 6p": 0.52}}, "structure": {"cell": {"a": 3.994, "b": 14.809, "c": 4.331}, "sites": [["Ca", "4i", 0, 0.1329, 0], ["Ge", "4j", 0, 0.3003, 0.5], ["Bi", "2c", 0.5, 0, 0.5]], "relaxed_in": "r²SCAN+rVV10", "starting_structure": "a calculated one from the Alexandria database"}, "ground_state": {"method": "r²SCAN+rVV10", "program": "our DFT code", "energy_above_hull_meV_per_atom": 63, "magnetic_order": "none"}, "notes_on_the_results": {"notes": ["Part of Ge 4p lies far down, among the s bands, which pull its lower mark down to −7.9 eV, so that isn't given as a value.", "Within 1.5 eV of the Fermi level the density of states, per eV and atom and averaged over about 0.1 eV, is highest (0.48) at +0.80 eV. Within 1.5 eV of the Fermi level it is lowest (0.32) at −0.50 eV."]}, "run_times": {"this_property": ["Our DFT code, r²SCAN+rVV10 single point with density of states, 2 runs (5 atoms, 648 k-points, 4,335-point k-mesh for the density of states): 20 to 30 s each on 16 vCPUs (AMD EPYC).", "Of these, the runs added for the analysis of the shells (methods run: r²SCAN+rVV10) used 5.3 vCPU-minutes.", "Of these, the runs added for the analysis of the Fermi level (methods run: r²SCAN+rVV10) used 8.0 vCPU-minutes.", "A calculation may also rest on runs that weren't added for it."]}}